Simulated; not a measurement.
{"formula": "Sr2MgPaS5", "space_group": "Cmc2_1", "property": "magnetic ground state among collinear orders", "method": {"name": "r²SCAN", "program": "dft", "known_error": "On compounds of Ce, Yb and the actinides in our tests, it told rightly whether a magnet has a net moment or is an antiferromagnet in 29 of 41, and gave moments to 30 of 43 that have no magnetic order. Its competing phases and elements may have used any of our builds. Put on one zero, their energies agreed within 0.13 meV per atom in nine of ten, but about one magnetic run in fifty ended in another state."}, "notes": ["The moments are spins alone, and a site's is that within a sphere whose radius is about 0.4 of its atom's shortest bond.", "The values with spin–orbit coupling rest on a further run, with no atom moved and the spins started along c. All the others leave it out.", "Few compounds of Pa have been made, so a missing competing phase is likelier than usual.", "A partly filled 5f shell has several states in r²SCAN, and a calculation can end in one that is up to 0.1 eV per atom above the lowest, with another gap and another ranking of the magnetic orders.", "The moments on protactinium are the spins alone, without the orbital moment, which opposes the spin and is usually as large or larger. The real moments on protactinium, and their order, may be quite different, or they may vanish.", "The fillings of the 5f orbitals in these states weren't compared, so some of the difference between them may not be a coupling of the spins.", "r²SCAN puts the filled 5f levels of protactinium too high and the empty ones too low, so the real gap may be much wider than r²SCAN's.", "With spin–orbit coupling a gap in r²SCAN is usually too narrow, so it needn't be nearer the real one than the gap without."], "caution": "Some of these results are doubtful; see the notes after them.", "structure": {"cell": {"a": 4.123, "b": 17.15, "c": 12.639}, "sites": [["Sr", "4a", 0, 0.1029, 0], ["Sr", "4a", 0, 0.1256, 0.3856], ["Mg", "4a", 0, 0.4796, 0.224], ["Pa", "4a", 0, 0.2133, 0.6753], ["S", "4a", 0, 0.0572, 0.635], ["S", "4a", 0, 0.2813, 0.0294], ["S", "4a", 0, 0.3041, 0.3162], ["S", "4a", 0, 0.3713, 0.6853], ["S", "4a", 0, 0.4978, 0.9103]], "relaxed_in": "r²SCAN", "starting_structure": "a calculated one from the Alexandria database"}, "values": {"magnetic_order": "antiferromagnetic", "kind_of_order_is_decided_in_this_method": true, "net_moment_μB_per_formula_unit": 0.0, "site_moments_μB": {"Pa": [0.92, -0.92]}, "with_spin_orbit": {"sizes_of_spin_moments_μB": {"Pa": 0.84}}, "without_it_on_the_same_k_points": {"sizes_of_spin_moments_μB": {"Pa": 0.92}}, "list_of_orders": [{"order": "the ground state's order (spins opposed in all of the Pa–Pa pairs at 4.06 Å, half at 6.78 Å and half at 8.81 Å)", "energy_meV_per_magnetic_atom": -82}, {"order": "spins opposed in none of the Pa–Pa pairs at 4.06 Å, half at 6.78 Å and all at 8.81 Å", "energy_meV_per_magnetic_atom": -1.6}, {"order": "spins opposed in none of the Pa–Pa pairs at 4.06 Å, half at 6.78 Å and none at 8.81 Å", "energy_meV_per_magnetic_atom": -1.4}, {"order": "spins opposed in none of the Pa–Pa pairs at 4.06 Å, all at 6.78 Å and all at 8.81 Å (0.7 μB on Pa)", "energy_meV_per_magnetic_atom": -1.2}, {"order": "parallel spins", "energy_meV_per_magnetic_atom": 0}]}, "ground_state": {"method": "r²SCAN", "program": "dft", "energy_above_hull_meV_per_atom": 40}, "notes_on_the_results": {"notes": ["By their coarse meshes of k-points, the list's energies can be several meV off.", "Spins are opposed in all of the Pa–Pa pairs at 4.12 Å. The spins form (110) layers 1.7 to 2.3 Å apart, two up and two down.", "This is the lowest state found from eight collinear starts. The list's distances and energies, per Pa, are from rougher runs with fewer k-points, on the structure relaxed from parallel spins. With the two compared states relaxed and with the full k-points, this state lies 117 meV per Pa below parallel spins. The list leaves out further states, from −1.0 up. In the list, the states at −1.6, −1.4, −1.2 and 0 are metals.", "The ground state's band edges weren't searched for again with spin–orbit coupling, so its gap with that may be too wide."]}}